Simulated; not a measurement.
{"formula": "ThSi2", "space_group": "P6/mmm", "property": "the formation energy and the cohesive energy", "method": {"name": "the RPA on formation and cohesion, starting from the crystal as relaxed in r²SCAN", "program": "VASP 6.6.1", "as_run": ["VASP calculated the energy by the RPA, with exact exchange, on r²SCAN's orbitals, for the structure that r²SCAN relaxed, and moved no atom."], "by_quantity": ["formation energy: RPA"], "in_general": "Exact exchange plus correlation in the random-phase approximation (RPA), on r²SCAN's orbitals, for the relaxed crystal, its elements and most free atoms, without vibrations. It takes metals and magnets. In our tests it missed 41 measured formation enthalpies by 0.05 eV per atom on average, and r²SCAN by 0.07. Twelve light insulators' cohesive energies were 0.1 to 0.4 eV per atom below the measurements in Goldzak et al. (2022). VASP gives the exchange and correlation energies. In a second check, our DFT code repeats them for the crystal and most elements, but no free atom. Our own scripts combine and extrapolate runs with several cutoffs, k-meshes, boxes and frozen cores.", "caveats": ["The error is judged from the changes with the k-mesh and from tests against a second program. It leaves out the RPA's own error.", "The RPA's orbitals, r²SCAN's and not PBEsol's, were chosen here partly because they matched measured energies and volumes slightly better, in tests that may have included this crystal.", "Real samples usually lack some of their Si. This is the ideal structure, with none missing."]}, "notes": ["VASP calculated the energy by the RPA, with exact exchange, on r²SCAN's orbitals, for the structure that r²SCAN relaxed, and moved no atom.", "The exact exchange has a correction for the frozen outer core of Si, from separate runs with and without those shells in the valence.", "The error is judged from the changes with the k-mesh and from tests against a second program. It leaves out the RPA's own error. The calculations went as far as 128 k-points for ThSi₂, with reduced cutoffs on the finest mesh."], "caution": "Some of these results are doubtful; see the notes after them.", "structure": {"cell": {"a": 4.113, "c": 4.182}, "sites": [["Th", "1a", 0, 0, 0], ["Si", "2d", "1/3", "2/3", 0.5]], "relaxed_in": "r²SCAN", "starting_structure": "a measured one from the Crystallography Open Database"}, "values": {"formation_energy_by_the_RPA_in_eV_per_atom": -0.47, "cohesive_energy_by_the_RPA_in_eV_per_atom": null}, "notes_on_the_results": {"notes": ["Formation energy by the RPA: −0.47 ± 0.21 eV per atom, from fcc Th (space group Fm-3m) and Si (space group Fd-3m), whose energies were found beforehand. VASP has no atomic dataset made for an actinide's empty states, spin–orbit coupling is left out, and the error has a rough allowance for both. In our tests VASP's RPA missed the measured formation enthalpies of seven relaxed compounds of Th, U, Np and Pu by 0.20 eV per atom on average, mostly by binding them too weakly, and r²SCAN by 0.07. Solid Th and Si are as r²SCAN+rVV10 relaxed them.", "r²SCAN itself gives a formation energy of −0.628 eV per atom.", "There is no cohesive energy by the RPA, since this set-up has no energy for a free atom of Th. r²SCAN itself gives a cohesive energy of 5.72 eV per atom."], "on_the_method": {"caveats": ["VASP has no atomic dataset made for an actinide's empty states, spin–orbit coupling is left out, and the error has a rough allowance for both. In our tests VASP's RPA missed the measured formation enthalpies of seven relaxed compounds of Th, U, Np and Pu by 0.20 eV per atom on average, mostly by binding them too weakly, and r²SCAN by 0.07."], "uncertainty_of_the_calculation": {"formation energy": "0.21 eV per atom"}}}, "run_times": {"this_calculation": ["Choice of k-meshes: 1 s on 4 vCPUs (Intel Xeon).", "VASP, r²SCAN ground state (3 atoms, 18×18×18 k-mesh): 91 s on 16 vCPUs (AMD EPYC).", "VASP, RPA@r²SCAN total energy with its ground state (3 atoms, 3×3×3 k-mesh, 460 eV cutoff, all bands, 307 eV response cutoff): 7.3 min on 16 vCPUs (AMD EPYC).", "VASP, EXX@r²SCAN energy with its ground state, 2 runs (3 atoms, 3×3×3 k-mesh): 20 to 28 s each on 16 vCPUs.", "VASP, RPA@r²SCAN total energy at reduced cutoffs with its ground state, 3 runs (3 atoms, 380 eV cutoff, bands to 187 eV, 127 eV response cutoff): from 47 s (3×3×3 k-mesh) to 5.1 min (128 k-points) on 16 vCPUs (AMD EPYC), summing to 7.1 min.", "Together these used 4.5 vCPU-hours."]}}